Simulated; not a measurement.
{"material": "Cmce CoGe₂(111) on Fm-3m PtIn₂(111)", "family": "joints between two conductors", "design": {"substrate": "PtIn2", "film": "CoGe2", "fit": 1}, "method": "One abrupt interface between two stoichiometric slabs in vacuum, at 0 K, with the film strained to the substrate. Indices are on the axes of each space group's standard setting. Each crystal was relaxed beforehand in r²SCAN+rVV10 in VASP. The learned potential PET-MAD ranked its faces and endings, and with D3 chose the arrangement, and but for magnetic metals and some other magnets set the film's thinning and inner displacements and each slab's far face, which DFT holds as they are. r²SCAN+rVV10 in our DFT code (PAW, 480 eV, dipole correction) relaxed up to 6 Å on each side of the interface, and the same atoms of each slab alone, for up to three pairs of endings. The values are those of the pair with the highest work of separation less the cost of its two cuts, which is the potential's less what the bare slabs gain in DFT.", "check_against_measurements": {"summary": "The works were compared with published values for 30 pairs. The 6 pairs of solid elements, whose values rest on estimated surface energies, were 0.27 J/m² off (root mean square), but the 24 of a metal on a carbide, nitride or boride, mostly measured as liquid drops and then raised by 28% (the median by which the solid metals' calculated surface energies exceed their liquids' measured surface tensions), were 1.3 J/m² too high on average, and their differences hardly beat predicting none (1.15 against 1.26 J/m²). The work functions of 41 faces, nearly all of elements, were 0.31 eV off, and 0.11 eV too low on average. Works between other compounds, and the distance, are unchecked. About a fifth of the library was added after this comparison: most of its magnets, ordered alloys and semimetals, every crystal of over 24 atoms, and those with Pr, Nd or a noble gas.", "properties": {"work of separation": {"bar": "missed, with an error in a change of 1.18 J/m², against a bar of 0.45 and 1.44 for predicting no change", "least_change_taken_as_resolved": "1.45 J/m²"}, "contact potential": {"bar": "missed, with an error in a change of 0.41 eV, against a bar of 0.30 and 0.82 for predicting no change", "least_change_taken_as_resolved": "0.45 eV"}}}, "warnings": ["Nothing tests how far the two crystals would react in time, or whether this interface could be grown. Other faces, endings or oxygen contents can give very different values."], "caution": "Some of these results are doubtful; see the notes after them.", "substrate": {"formula": "PtIn2", "space_group": "Fm-3m", "lattice_lengths_A": [6.387, 6.387, 6.387], "face": "(111)", "cells_in_the_ending": 1, "outer_planes_before_relaxing": "In, Pt at 0.9 Å, In at 1.8 Å", "on_the_relaxed_bare_face": "each element's outermost atom lies at a depth of 0.0 Å for In and 0.9 Å for Pt", "bare_work_function_eV": 4.26}, "film": {"formula": "CoGe2", "space_group": "Cmce", "lattice_lengths_A": [10.748, 5.582, 5.584], "face": "(111)", "cells_in_the_ending": 1, "outer_planes_before_relaxing": "Ge, Ge₃ at 1.0 Å, Co₂ at 1.4 Å, Co₂Ge at 2.4 Å (the cut goes through a plane of Ge₂, and leaves it partly filled, with Ge)", "on_the_relaxed_bare_face": "each element's outermost atom lies at a depth of 0.0 Å for Ge and 1.5 Å for Co", "note": "The lattice lengths are the unstrained crystal's, and the bare levels the strained film's.", "bare_work_function_eV": 4.99}, "fit": "2 cells of CoGe₂(111) on 5 of PtIn₂(111), with [01-1] along [1-21], in 88.3 Å² and 156 atoms; the film is strained by −0.9% and −1.4% in the plane and +1.1% along its normal", "values": {"work_of_separation_J_per_m2": 1.63, "shortest_distance_across_A": 2.41, "contact_potential_eV": 0.72}, "standard_errors": {"work_of_separation_J_per_m2": 0.01, "contact_potential_eV": 0.14, "shortest_distance_across_A": 0.07}, "definitions": {"work_of_separation_J_per_m2": "The energy to part the interface into two relaxed slabs, with the film still strained.", "shortest_distance_across_A": "The shortest distance between an atom of the substrate and one of the film.", "contact_potential_eV": "The film's work function less the substrate's, on the bare faces that join.", "standard_errors": "Rough allowances for tied endings, a field in a slab, charge in r²SCAN's bands or a semimetal's gap on the k-mesh. They aren't statistical, and leave out the method's own error."}, "search": ["the learned potential PET-MAD, with D3's dispersion, relaxed 48 placings of 3 pairs of endings, and has a work of separation of 1.49 J/m² for this one", "PtIn₂ ends, before relaxing and in one cell of its face, in In, Pt at 0.9 Å, In at 1.8 Å", "CoGe₂ ends, before relaxing and in one cell of its face, in Ge, Ge₃ at 1.0 Å, Co₂ at 1.4 Å, Co₂Ge at 2.4 Å (the cut goes through a plane of Ge₂, and leaves it partly filled, with Ge)"], "other_endings": ["in the same DFT with CoGe₂ ending in Ge₃, Co₂ at 0.5 Å, Co₂Ge at 1.4 Å, Ge₂ at 1.9 Å, which ranks 0.00 J/m² behind: contact potential +0.44 eV and work of separation 1.64 J/m², with a bare work function of 4.70 eV for CoGe₂ and Co–In nearest across (its joined cell's furthest atom, of In, moved 0.66 Å)", "in the same DFT with CoGe₂ ending in Ge₂, Ge₃ at 1.0 Å, Co₂ at 1.4 Å, Co₂Ge at 2.4 Å, which ranks 0.10 J/m² behind: contact potential +0.72 eV and work of separation 1.49 J/m², with a bare work function of 4.98 eV for CoGe₂ and Ge–Pt nearest across (its joined cell's furthest atom, of In, moved 0.51 Å)", "another pair of endings ties with the first, in this ranking or in the potential's alone, so its values could have come first"], "bonding": "shortest distance across 2.41 Å (Ge–Pt, the film's atom first); contacts within 1.17 times their covalent radii and 0.7 Å of both atoms' shortest: Ge–Pt 3.4 per nm² at 2.41–2.60 Å, Co–In 6.8 per nm² at 2.61–3.09 Å, Ge–In 10.2 per nm² at 2.68–3.03 Å", "structure": {"cell_A": [[0.0, 7.822, 0.0], [-11.29, -3.911, 0.0], [0.0, 0.0, 43.2]], "symbols": "In Pt In In Pt In In Pt In In Pt In In Pt In In Pt In In Pt In In Pt In In Pt In In Pt In In Pt In In Pt In In Pt In In Pt In In Pt In In Pt In In Pt In In Pt In In Pt In In Pt In Ge Ge Ge Ge Co Co Co Co Ge Ge Ge Ge Ge Ge Ge Ge Co Co Co Co Ge Ge Ge Ge Ge Ge Ge Ge Co Co Co Co Ge Ge Ge Ge Ge Ge Ge Ge Co Co Co Co Ge Ge Ge Ge Ge Ge Ge Ge Co Co Co Co Ge Ge Ge Ge Ge Ge Ge Ge Co Co Co Co Ge Ge Ge Ge Ge Ge Ge Ge Co Co Co Co Ge Ge Ge Ge Ge Ge Ge Ge Co Co Co Co Ge Ge Ge Ge", "substrate_atoms": 60, "positions_from_the_learned_potential_A": [[-9.03, 2.61, 7.18], [-9.03, -0.0, 8.02], [-6.77, 1.3, 8.94], [-9.03, 0.0, 10.78], [-6.77, 1.3, 11.7], [-9.03, 2.61, 12.62], [-6.77, 1.3, 14.46], [-9.05, 2.61, 15.4], [-9.07, 0.0, 16.3], [-9.12, 2.67, 18.18], [-9.04, -0.07, 19.0], [-6.58, 1.36, 19.79], [-4.51, 2.61, 7.18], [-4.51, -0.0, 8.02], [-2.25, 1.3, 8.94], [-4.51, 0.0, 10.78], [-2.26, 1.3, 11.7], [-4.52, 2.61, 12.62], [-2.26, 1.3, 14.46], [-4.5, 2.59, 15.36], [-4.53, -0.02, 16.26], [-4.4, 2.49, 18.11], [-4.54, -0.2, 19.0], [-2.52, 0.13, 20.74], [-6.77, -1.3, 7.18], [-6.77, 3.91, 8.02], [-4.51, 5.22, 8.94], [-6.77, 3.91, 10.78], [-4.52, 5.21, 11.7], [-6.77, -1.3, 12.62], [-4.52, 5.21, 14.46], [-6.79, -1.31, 15.34], [-6.76, 3.89, 16.2], [-6.82, -1.34, 18.05], [-6.82, 3.88, 18.87], [-4.72, 5.08, 20.01], [-11.28, -1.3, 7.18], [-11.28, 3.91, 8.02], [-9.03, -2.61, 8.94], [-11.29, -3.91, 10.78], [-9.03, -2.61, 11.7], [0.0, 2.61, 12.62], [-9.03, -2.61, 14.46], [-0.01, 2.59, 15.42], [-11.27, -3.88, 16.4], [-0.13, 2.48, 18.28], [-11.24, -3.8, 19.57], [-8.72, -2.62, 20.29], [-2.25, 6.52, 7.18], [-2.25, 3.91, 8.02], [-11.28, 1.3, 8.94], [-2.26, 3.91, 10.78], [-0.0, 5.21, 11.7], [-2.26, 6.52, 12.62], [-0.0, 5.21, 14.46], [-2.23, 6.55, 15.35], [-2.25, 3.94, 16.27], [-2.17, 6.66, 18.06], [-2.36, 4.08, 18.97], [-0.03, 5.22, 19.7], [-2.98, 5.03, 36.02], [-6.24, 3.14, 35.07], [-6.17, -0.76, 34.96], [-3.38, 2.84, 35.09], [-4.94, 1.21, 34.46], [-4.91, 5.08, 34.58], [-2.52, 1.17, 33.65], [-2.58, 5.05, 33.6], [-3.91, -0.77, 33.58], [-6.9, 1.19, 33.17], [-6.88, 5.05, 33.21], [-4.4, 1.89, 32.26], [-4.41, 4.37, 32.3], [-7.52, -0.79, 31.35], [-7.54, 3.11, 31.31], [-4.76, -0.8, 31.16], [-6.22, 5.07, 30.84], [-6.22, 1.16, 30.81], [-3.87, 5.09, 29.97], [-3.87, 1.17, 29.97], [-5.29, 3.12, 29.72], [-2.55, -0.78, 29.47], [-2.55, 3.11, 29.46], [-5.71, 0.45, 28.53], [-5.72, 5.78, 28.54], [-3.23, 5.08, 27.61], [-3.23, 1.15, 27.61], [-6.13, 3.12, 27.36], [-7.55, 1.15, 27.1], [-7.56, 5.07, 27.1], [-5.21, 1.14, 26.22], [-5.21, 5.07, 26.21], [-6.64, -0.8, 25.95], [-3.9, 3.12, 25.77], [-3.9, -0.81, 25.71], [-7.03, 1.86, 24.81], [-7.03, 4.35, 24.77], [-4.58, 1.16, 23.89], [-4.59, 5.07, 23.87], [-7.42, -0.87, 23.54], [-3.28, -0.78, 23.34], [-3.25, 3.13, 23.48], [-6.44, 5.04, 22.39], [-6.59, 1.15, 22.45], [-2.32, 5.09, 22.28], [-5.2, -0.68, 21.89], [-5.16, 3.03, 22.05], [-2.69, 2.81, 21.04], [-8.63, 3.08, 36.02], [-0.6, 5.1, 35.07], [-0.52, 1.2, 34.96], [-9.03, 0.88, 35.09], [-10.58, -0.74, 34.46], [-10.55, 3.13, 34.58], [-8.17, -0.79, 33.65], [-8.23, 3.09, 33.6], [-9.55, -2.72, 33.58], [-1.25, 3.15, 33.17], [-1.23, 7.0, 33.21], [-10.04, -0.07, 32.26], [-10.06, 2.41, 32.3], [-1.87, 1.17, 31.35], [-1.9, 5.07, 31.31], [-10.41, -2.75, 31.16], [-0.57, 7.03, 30.84], [-0.57, 3.11, 30.81], [-9.52, 3.13, 29.97], [-9.52, -0.79, 29.97], [-10.94, 1.16, 29.72], [-8.19, -2.74, 29.47], [-8.2, 1.16, 29.46], [-0.06, 2.4, 28.53], [-0.07, 7.74, 28.54], [-8.87, 3.12, 27.61], [-8.88, -0.8, 27.61], [-0.49, 5.07, 27.36], [-1.91, 3.1, 27.1], [-1.91, 7.02, 27.1], [-10.84, -0.81, 26.24], [-10.84, 3.12, 26.22], [-1.01, 1.15, 25.97], [-9.54, 1.16, 25.76], [-9.52, -2.78, 25.72], [-1.42, 3.85, 24.87], [-1.41, 6.33, 24.81], [-10.18, -0.87, 23.95], [-10.22, 3.17, 23.86], [-1.85, 1.13, 23.61], [-8.87, -2.76, 23.29], [-8.87, 1.17, 23.46], [-0.87, 6.99, 22.52], [-0.91, 3.11, 22.68], [-7.88, 3.14, 22.35], [-11.01, -2.71, 21.89], [-10.9, 1.1, 22.31], [-8.55, 0.24, 21.35]], "relaxed_positions_A": [[-9.03, 2.61, 7.18], [-9.03, 0.0, 8.02], [-6.77, 1.3, 8.94], [-9.03, 0.0, 10.78], [-6.77, 1.3, 11.7], [-9.03, 2.61, 12.62], [-6.77, 1.3, 14.46], [-9.05, 2.61, 15.4], [-9.06, -0.01, 16.31], [-9.13, 2.67, 18.2], [-9.06, -0.03, 19.03], [-6.56, 1.34, 19.79], [-4.51, 2.61, 7.18], [-4.51, 0.0, 8.02], [-2.25, 1.3, 8.94], [-4.51, 0.0, 10.78], [-2.26, 1.3, 11.7], [-4.52, 2.61, 12.62], [-2.26, 1.3, 14.46], [-4.5, 2.61, 15.36], [-4.51, -0.01, 16.25], [-4.42, 2.5, 18.11], [-4.54, -0.2, 18.98], [-2.55, 0.1, 20.76], [-6.77, -1.3, 7.18], [-6.77, 3.91, 8.02], [-4.51, 5.22, 8.94], [-6.77, 3.91, 10.78], [-4.52, 5.21, 11.7], [-6.77, -1.3, 12.62], [-4.52, 5.21, 14.46], [-6.78, -1.3, 15.35], [-6.76, 3.88, 16.24], [-6.85, -1.34, 18.06], [-6.85, 3.88, 18.93], [-4.74, 5.1, 20.01], [-11.28, -1.3, 7.18], [-11.28, 3.91, 8.02], [-9.03, -2.61, 8.94], [-11.29, -3.91, 10.78], [-9.03, -2.61, 11.7], [0.0, 2.61, 12.62], [-9.03, -2.61, 14.46], [-0.01, 2.57, 15.42], [-11.26, -3.89, 16.39], [-0.11, 2.5, 18.27], [-11.25, -3.8, 19.59], [-8.74, -2.58, 20.32], [-2.25, 6.52, 7.18], [-2.25, 3.91, 8.02], [-11.28, 1.3, 8.94], [-2.26, 3.91, 10.78], [0.0, 5.21, 11.7], [-2.26, 6.52, 12.62], [0.0, 5.21, 14.46], [-2.23, 6.54, 15.36], [-2.24, 3.92, 16.3], [-2.17, 6.68, 18.06], [-2.4, 4.1, 19.0], [-0.06, 5.21, 19.7], [-2.99, 5.03, 36.06], [-6.25, 3.14, 35.11], [-6.17, -0.76, 35.0], [-3.39, 2.83, 35.14], [-4.95, 1.21, 34.5], [-4.92, 5.08, 34.62], [-2.53, 1.17, 33.69], [-2.59, 5.05, 33.64], [-3.92, -0.77, 33.63], [-6.91, 1.19, 33.21], [-6.89, 5.05, 33.25], [-4.41, 1.89, 32.3], [-4.42, 4.36, 32.35], [-7.53, -0.79, 31.39], [-7.55, 3.11, 31.35], [-4.77, -0.8, 31.2], [-6.23, 5.07, 30.88], [-6.23, 1.15, 30.86], [-3.88, 5.08, 30.01], [-3.88, 1.16, 30.02], [-5.3, 3.11, 29.76], [-2.56, -0.79, 29.51], [-2.56, 3.11, 29.5], [-5.72, 0.44, 28.58], [-5.73, 5.78, 28.58], [-3.24, 5.07, 27.66], [-3.24, 1.15, 27.65], [-6.14, 3.11, 27.4], [-7.56, 1.15, 27.15], [-7.56, 5.06, 27.14], [-5.23, 1.15, 26.24], [-5.23, 5.07, 26.23], [-6.65, -0.8, 25.98], [-3.9, 3.12, 25.78], [-3.9, -0.81, 25.75], [-7.04, 1.87, 24.82], [-7.05, 4.36, 24.8], [-4.55, 1.15, 23.92], [-4.57, 5.08, 23.89], [-7.42, -0.86, 23.56], [-3.26, -0.79, 23.33], [-3.23, 3.12, 23.44], [-6.43, 5.05, 22.36], [-6.54, 1.16, 22.46], [-2.32, 5.08, 22.28], [-5.19, -0.7, 21.92], [-5.15, 3.04, 22.08], [-2.57, 2.77, 21.05], [-8.64, 3.07, 36.06], [-0.6, 5.09, 35.11], [-0.53, 1.19, 35.0], [-9.04, 0.88, 35.14], [-10.59, -0.75, 34.5], [-10.56, 3.13, 34.62], [-8.17, -0.79, 33.69], [-8.23, 3.09, 33.64], [-9.56, -2.73, 33.63], [-1.26, 3.15, 33.21], [-1.24, 7.0, 33.25], [-10.05, -0.07, 32.3], [-10.07, 2.41, 32.35], [-1.88, 1.16, 31.39], [-1.91, 5.06, 31.35], [-10.41, -2.75, 31.2], [-0.58, 7.02, 30.88], [-0.58, 3.11, 30.86], [-9.53, 3.13, 30.01], [-9.53, -0.79, 30.02], [-10.95, 1.16, 29.76], [-8.2, -2.74, 29.51], [-8.21, 1.15, 29.5], [-0.07, 2.4, 28.58], [-0.08, 7.74, 28.58], [-8.88, 3.12, 27.66], [-8.89, -0.81, 27.65], [-0.5, 5.07, 27.4], [-1.92, 3.1, 27.15], [-1.92, 7.02, 27.14], [-10.86, -0.81, 26.28], [-10.87, 3.12, 26.24], [-1.02, 1.15, 26.0], [-9.54, 1.17, 25.78], [-9.53, -2.78, 25.76], [-1.44, 3.85, 24.89], [-1.43, 6.33, 24.83], [-10.16, -0.86, 23.98], [-10.2, 3.18, 23.89], [-1.84, 1.14, 23.64], [-8.85, -2.75, 23.28], [-8.85, 1.2, 23.43], [-0.86, 6.98, 22.52], [-0.87, 3.13, 22.7], [-7.87, 3.15, 22.31], [-10.99, -2.72, 21.94], [-10.89, 1.11, 22.33], [-8.52, 0.26, 21.35]], "largest_force_eV_per_A": 0.017}, "notes_on_the_results": {"warnings": ["The joined cell has rearranged, moving an atom of In in PtIn₂ by 1.5 Å, and another search could end elsewhere."]}, "run_times": ["structure search with the learned potential PET-MAD and D3 (156 atoms): 314 s on 16 vCPUs (AMD EPYC).", "r²SCAN+rVV10 relaxation of a slab in our DFT code, 7 runs (60 to 156 atoms): 48 to 683 s each on 16 vCPUs (AMD EPYC, Intel Xeon).", "r²SCAN+rVV10 single point of a slab in our DFT code, 3 runs (156 atoms): 329 to 422 s each on 60 vCPUs (Intel Xeon).", "r²SCAN+rVV10 single point of a slab in our DFT code, 4 runs (60 to 96 atoms): 144 to 341 s each on 16 vCPUs (AMD EPYC, Intel Xeon)."]}